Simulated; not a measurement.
{"material": "amorphous SiO₂/largely crystalline HfO₂ with an oxide layer of 50% Nb and 50% Zr, at 10.9×10¹⁴ cations/cm²", "family": "thinner and thicker dipole layers between amorphous silica and largely crystalline hafnia", "design": {"dopant": "Zr", "codopant": "Nb", "share": 50, "cations": 12}, "added_cations_1e14_per_cm2": {"Nb": 5.44, "Zr": 5.44}, "method": "Learned potentials made this structure. NEP89 quenched the two films, and PET-MAD relaxed them, and then, with every mass set to 25 u, melted the middle of the stack at 5000 K, held it at 3200 K for 4.5 ps, cooled it to 1400 K in 9 ps and then to 100 K, and relaxed it. r²SCAN at 500 eV (PAW, Γ point, dipole correction) then relaxed it for up to 12 steps, towards 0.12 eV/Å. Atoms tagged 0 stayed where the potentials put them, and those tagged 2 moved as one body. The undoped stacks' and crystalline oxides' values were calculated beforehand in the DFT code, with the same PAW files. A threshold shift is the vacuum step of a blank, which is the same stack with a layer of HfO₂, less this stack's. The blank's layer has as many cations as this one. What HSE06 adds to the blank is taken from a blank with eight. No cell was tested for whether bonds still join the silica to the hafnia.", "check_against_measurements": "At this dose the method failed its check. With La, Al and Y, mean shifts from the blank were 0.37 V off, where predicting no shift gives 0.29, though the three came out in the measured order. From the stack with no layer, which wasn't the check's zero, they were 0.20 V off. The measured values were interpolated or scaled from other doses, and the other elements and quantities are unchecked at this one. No measured shift was compared for Nb. No measured shift was compared for Zr.", "limits": "There is no silicon channel, gate metal or fixed charge, and the layer was put at the interface by hand. The potentials have no explicit long-range electrostatics. PET-MAD's energies favour large dipoles more than r²SCAN's do, so it probably exaggerates differences between layers. The slab's free faces can set its gap. The melt's height is fixed by an assumed volume for each oxide, which the added thickness mostly repeats.", "note": "This is one small glass. Its step scatters from glass to glass by 0.6 to 1.2 V, depending on the layer, so only the mean of many is a prediction. A state's shares are as the DFT code divides it among the atoms, and another division would give other shares.", "zero_of_the_shifts": "The blank only adds HfO₂ to HfO₂, which should shift nothing, yet its vacuum step lies 0.41 ± 0.05 V from that of the stack with no layer, for an unknown cause. So the zero of these shifts is unsure by about that much, and those from the blank were mostly more negative than the measured ones. This layer's mean shift is negative from the blank and positive from the stack with no layer, so the calculation doesn't show which way it moves a threshold.", "threshold_shift_of_all_cells_V": {"mean": -0.252, "standard_error": 0.07, "cells": 127, "mean_from_the_stack_with_no_layer": 0.148}, "r2SCAN": {"vacuum_step_hafnia_less_silica_eV": -2.185, "slab_gap_eV": 3.084, "highest_filled_state_shares": {"O": 0.95, "Si": 0.02, "Hf": 0.0, "Nb": 0.01, "Zr": 0.01}, "lowest_empty_state_shares": {"O": 0.32, "Si": 0.0, "Hf": 0.03, "Nb": 0.63, "Zr": 0.02}, "threshold_shift_V": 0.202, "largest_force_left_eV_per_angstrom": 0.096, "dopants": {"Nb": {"effective_coordination_number": 5.11, "oxygen_bond_angstrom": 1.95, "share_of_its_oxygens_on_Si": 0.14, "share_of_its_oxygens_on_Hf": 0.48}, "Zr": {"effective_coordination_number": 5.35, "oxygen_bond_angstrom": 2.085, "share_of_its_oxygens_on_Si": 0.23, "share_of_its_oxygens_on_Hf": 0.48}}, "Si_O_Si_bridges": 43, "oxygens_on_one_Si": 10, "O_O_bonds": 0}, "structure_from_the_learned_potentials": {"cell_angstrom": [10.5, 10.5, 31.0], "elements": "O Si O O O O O O O O O O O Si Si Si O O Si Si O O O O Si Si O Si Si O Si O Si O O O O Si O Si Si O O O Si O O O O O Si O O O O O O O Si O Si O Si O O Si Si Si Si O O O Hf O O Hf Hf O O O O O O O O O O O O Hf O O O Hf O Hf O O O O O O Hf O Hf O O Hf Hf Hf O O Hf O O O Hf Hf O O O O Hf O Hf Hf O Hf O Hf O Hf O O Hf Hf O O O Hf O O O Hf O O O O Nb O O Nb O O O O O O O O Nb O Zr O O Zr O O Nb O Nb O O O Zr O O Zr Nb Zr O O Zr", "tags": "011001110001000011001101111100011001001110000010100101100001111000110011111211222221112122211112112122211122112122221122112121221122211222111212111111111111111111111111111111111111111", "positions_angstrom": [[9.02, 7.674, 6.081], [7.981, 8.125, 12.197], [0.682, 7.46, 13.727], [6.569, 7.898, 8.691], [5.704, 0.952, 7.732], [3.444, 6.935, 10.589], [7.918, 6.711, 13.018], [2.544, 1.748, 9.765], [7.184, 9.766, 6.143], [5.627, 4.313, 5.515], [6.888, 3.154, 7.399], [1.39, 2.787, 12.069], [9.786, 10.264, 6.04], [10.114, 6.482, 6.419], [3.222, 9.884, 6.361], [6.782, 3.162, 5.771], [1.157, 9.913, 14.026], [3.069, 7.846, 14.893], [4.653, 4.762, 6.78], [9.652, 3.538, 6.055], [5.949, 6.377, 10.523], [0.671, 6.878, 10.616], [3.261, 10.345, 7.913], [5.812, 2.543, 9.788], [4.575, 6.002, 11.27], [2.075, 6.494, 9.863], [2.139, 9.686, 10.082], [0.56, 5.825, 13.981], [9.175, 4.836, 8.677], [6.327, 1.685, 5.281], [5.993, 0.391, 6.208], [7.001, 10.133, 10.114], [3.024, 9.76, 11.449], [0.166, 2.249, 5.914], [3.303, 5.57, 6.356], [0.206, 5.125, 12.546], [5.41, 5.811, 7.746], [2.508, 6.942, 6.773], [4.571, 10.11, 11.176], [5.305, 3.202, 11.183], [7.703, 8.842, 9.392], [2.224, 7.022, 8.365], [3.272, 8.268, 6.28], [9.987, 6.098, 8.011], [8.67, 9.215, 6.571], [1.891, 0.118, 5.74], [8.395, 8.001, 10.615], [4.352, 3.371, 7.617], [6.527, 3.42, 12.185], [10.084, 5.055, 5.608], [0.534, 0.724, 6.443], [9.732, 4.503, 10.157], [1.067, 7.062, 6.061], [0.248, 6.225, 17.618], [4.422, 4.482, 10.759], [8.748, 9.251, 8.193], [8.274, 3.358, 5.199], [9.363, 3.619, 7.638], [5.638, 2.512, 8.206], [4.128, 2.316, 11.856], [6.168, 10.158, 11.533], [2.007, 5.327, 14.52], [0.409, 5.256, 10.97], [4.597, 10.316, 5.641], [0.81, 0.624, 8.072], [6.348, 6.304, 8.946], [2.622, 2.064, 11.359], [1.957, 8.46, 13.878], [2.168, 0.381, 8.962], [7.698, 5.417, 8.941], [6.472, 8.748, 12.282], [1.82, 4.879, 10.163], [7.155, 7.707, 20.489], [8.153, 6.166, 16.885], [7.099, 3.599, 22.143], [1.933, 0.775, 25.368], [0.705, 10.369, 17.323], [10.418, 6.201, 21.673], [3.682, 7.174, 25.8], [3.682, 9.981, 25.74], [7.181, 9.982, 25.748], [7.184, 1.924, 25.799], [3.683, 4.731, 25.746], [2.088, 8.874, 20.262], [6.742, 4.308, 17.701], [3.652, 6.131, 21.83], [8.922, 4.778, 23.792], [2.103, 3.828, 20.081], [8.931, 7.499, 23.984], [8.932, 0.777, 25.37], [5.431, 10.026, 23.787], [10.282, 1.336, 18.379], [0.208, 8.834, 18.595], [5.415, 10.241, 21.68], [0.227, 8.944, 22.12], [1.933, 6.026, 25.373], [7.383, 1.738, 18.563], [5.337, 3.724, 20.088], [8.921, 10.026, 23.786], [5.951, 6.174, 15.263], [7.18, 4.733, 25.754], [5.431, 4.777, 23.791], [5.434, 0.776, 25.372], [1.771, 6.442, 20.062], [5.495, 5.034, 21.655], [3.768, 8.815, 22.142], [3.682, 1.922, 25.798], [0.183, 3.362, 24.272], [1.996, 10.302, 21.668], [1.815, 5.067, 21.703], [1.93, 4.773, 23.79], [5.459, 6.379, 19.995], [3.684, 8.611, 24.269], [1.933, 2.247, 23.981], [5.433, 7.498, 23.987], [1.93, 10.022, 23.785], [0.108, 7.9, 20.384], [8.939, 4.806, 21.6], [0.18, 9.981, 25.738], [0.183, 7.174, 25.798], [3.69, 0.889, 21.959], [7.116, 0.898, 21.816], [0.183, 8.61, 24.268], [0.389, 8.685, 16.139], [7.182, 3.367, 24.275], [8.979, 0.039, 21.768], [7.184, 7.175, 25.801], [3.683, 3.362, 24.272], [0.206, 3.657, 22.064], [8.572, 1.451, 16.933], [0.184, 1.922, 25.797], [8.931, 6.028, 25.375], [5.435, 2.249, 23.986], [5.406, 8.871, 20.124], [3.723, 7.622, 20.488], [5.434, 6.027, 25.376], [8.933, 2.25, 23.984], [0.181, 4.732, 25.743], [3.26, 5.777, 18.063], [3.7, 2.352, 20.451], [3.68, 3.624, 22.115], [1.932, 7.496, 23.983], [7.022, 8.843, 22.179], [7.182, 8.616, 24.272], [10.257, 4.352, 19.419], [9.389, 1.95, 13.176], [7.332, 6.167, 21.779], [2.185, 2.339, 14.765], [8.56, 4.767, 18.12], [2.775, 8.585, 12.482], [8.444, 7.98, 15.349], [7.597, 2.33, 13.48], [8.793, 9.915, 17.037], [7.654, 4.105, 14.348], [1.464, 3.632, 17.298], [9.156, 3.432, 17.058], [2.449, 0.792, 16.998], [4.487, 6.045, 12.872], [2.355, 0.606, 12.151], [10.276, 0.884, 15.612], [7.036, 2.31, 20.292], [3.892, 2.715, 18.276], [3.919, 6.021, 14.733], [8.918, 1.915, 20.685], [5.384, 1.214, 20.177], [9.587, 9.476, 14.743], [7.884, 4.181, 19.92], [8.79, 9.116, 20.398], [2.788, 2.616, 16.524], [4.104, 4.059, 16.097], [1.471, 5.201, 18.458], [8.974, 9.21, 12.885], [6.677, 0.868, 12.498], [8.744, 6.882, 19.316], [0.36, 2.338, 20.09], [7.495, 1.519, 15.2], [0.314, 0.934, 21.732], [9.335, 7.841, 17.261], [7.784, 5.948, 14.769], [4.862, 4.464, 18.046], [2.075, 1.193, 20.008], [9.782, 5.618, 14.918], [0.891, 1.478, 13.579]]}, "structure_after_r2SCAN": {"cell_angstrom": [10.5, 10.5, 31.0], "elements": "O Si O O O O O O O O O O O Si Si Si O O Si Si O O O O Si Si O Si Si O Si O Si O O O O Si O Si Si O O O Si O O O O O Si O O O O O O O Si O Si O Si O O Si Si Si Si O O O Hf O O Hf Hf O O O O O O O O O O O O Hf O O O Hf O Hf O O O O O O Hf O Hf O O Hf Hf Hf O O Hf O O O Hf Hf O O O O Hf O Hf Hf O Hf O Hf O Hf O O Hf Hf O O O Hf O O O Hf O O O O Nb O O Nb O O O O O O O O Nb O Zr O O Zr O O Nb O Nb O O O Zr O O Zr Nb Zr O O Zr", "tags": "011001110001000011001101111100011001001110000010100101100001111000110011111211222221112122211112112122211122112122221122112121221122211222111212111111111111111111111111111111111111111", "positions_angstrom": [[9.02, 7.674, 6.081], [7.98, 8.05, 12.166], [0.618, 7.435, 13.825], [6.569, 7.898, 8.691], [5.704, 0.952, 7.732], [3.438, 6.934, 10.58], [7.924, 6.616, 12.95], [2.534, 1.728, 9.797], [7.184, 9.766, 6.143], [5.627, 4.313, 5.515], [6.888, 3.154, 7.399], [1.337, 2.714, 12.102], [9.786, 10.264, 6.04], [10.114, 6.482, 6.419], [3.222, 9.884, 6.361], [6.782, 3.162, 5.771], [1.123, 9.859, 14.124], [3.048, 7.808, 14.903], [4.653, 4.762, 6.78], [9.652, 3.538, 6.055], [5.934, 6.346, 10.522], [0.663, 6.894, 10.61], [3.261, 10.345, 7.913], [5.774, 2.508, 9.793], [4.55, 5.972, 11.25], [2.066, 6.501, 9.858], [2.111, 9.67, 10.07], [0.52, 5.78, 13.992], [9.175, 4.836, 8.677], [6.327, 1.685, 5.281], [5.993, 0.391, 6.208], [6.976, 10.096, 10.111], [2.972, 9.698, 11.446], [0.166, 2.249, 5.914], [3.303, 5.57, 6.356], [0.205, 5.135, 12.531], [5.41, 5.811, 7.746], [2.508, 6.942, 6.773], [4.527, 10.02, 11.204], [5.255, 3.165, 11.179], [7.709, 8.83, 9.381], [2.224, 7.022, 8.365], [3.272, 8.268, 6.28], [9.987, 6.098, 8.011], [8.67, 9.215, 6.571], [1.891, 0.118, 5.74], [8.404, 7.971, 10.589], [4.352, 3.371, 7.617], [6.474, 3.374, 12.186], [10.084, 5.055, 5.608], [0.534, 0.724, 6.443], [9.726, 4.507, 10.16], [1.067, 7.062, 6.061], [0.031, 6.213, 17.763], [4.389, 4.453, 10.747], [8.748, 9.251, 8.193], [8.274, 3.358, 5.199], [9.363, 3.619, 7.638], [5.638, 2.512, 8.206], [4.081, 2.299, 11.893], [6.131, 10.077, 11.512], [1.976, 5.283, 14.499], [0.396, 5.278, 10.956], [4.597, 10.316, 5.641], [0.81, 0.624, 8.072], [6.348, 6.304, 8.946], [2.586, 2.012, 11.395], [1.918, 8.418, 13.904], [2.168, 0.381, 8.962], [7.698, 5.417, 8.941], [6.471, 8.674, 12.259], [1.806, 4.887, 10.166], [6.679, 7.365, 20.52], [8.018, 5.971, 16.831], [6.632, 3.234, 22.177], [1.437, 0.406, 25.385], [0.456, 10.286, 17.446], [9.891, 5.87, 21.756], [3.186, 6.804, 25.817], [3.186, 9.611, 25.758], [6.685, 9.613, 25.765], [6.688, 1.555, 25.816], [3.186, 4.362, 25.763], [1.678, 8.553, 20.178], [6.343, 4.319, 17.786], [3.194, 5.755, 21.785], [8.426, 4.409, 23.809], [1.65, 3.523, 20.138], [8.435, 7.13, 24.002], [8.435, 0.408, 25.388], [4.935, 9.657, 23.804], [9.866, 1.205, 18.384], [-0.33, 8.774, 18.715], [4.919, 9.858, 21.666], [-0.225, 8.592, 22.107], [1.436, 5.656, 25.39], [6.952, 1.501, 18.52], [4.957, 3.37, 20.171], [8.425, 9.657, 23.804], [5.918, 6.056, 15.172], [6.684, 4.364, 25.771], [4.935, 4.408, 23.808], [4.937, 0.407, 25.389], [1.218, 6.151, 20.232], [5.032, 4.674, 21.717], [3.255, 8.446, 22.138], [3.186, 1.552, 25.815], [-0.313, 2.993, 24.29], [1.555, 9.913, 21.65], [1.299, 4.746, 21.752], [1.434, 4.404, 23.807], [5.061, 5.961, 19.98], [3.188, 8.242, 24.287], [1.437, 1.878, 23.998], [4.936, 7.129, 24.004], [1.434, 9.653, 23.802], [-0.383, 7.588, 20.363], [8.427, 4.504, 21.677], [-0.316, 9.612, 25.755], [-0.313, 6.804, 25.815], [3.216, 0.533, 21.94], [6.636, 0.523, 21.8], [-0.313, 8.241, 24.286], [0.216, 8.601, 16.285], [6.686, 2.998, 24.292], [8.524, -0.286, 21.797], [6.688, 6.806, 25.818], [3.187, 2.993, 24.289], [-0.298, 3.31, 22.064], [8.24, 1.254, 16.91], [-0.312, 1.553, 25.814], [8.435, 5.658, 25.393], [4.939, 1.88, 24.004], [4.928, 8.473, 20.119], [3.218, 7.191, 20.376], [4.937, 5.657, 25.394], [8.436, 1.881, 24.002], [-0.315, 4.362, 25.761], [2.898, 5.764, 18.497], [3.254, 2.024, 20.456], [3.234, 3.248, 22.146], [1.436, 7.127, 24.0], [6.482, 8.456, 22.208], [6.686, 8.247, 24.29], [9.909, 4.134, 19.349], [9.316, 1.795, 13.218], [6.832, 5.825, 21.83], [2.106, 2.247, 14.776], [8.174, 4.583, 18.148], [2.661, 8.528, 12.472], [8.362, 7.822, 15.28], [7.514, 2.238, 13.46], [8.418, 9.742, 16.945], [7.658, 3.998, 14.307], [1.136, 3.595, 17.188], [8.737, 3.264, 17.053], [2.136, 0.784, 17.072], [4.417, 6.012, 12.851], [2.32, 0.544, 12.174], [10.059, 0.722, 15.714], [6.599, 1.95, 20.277], [3.5, 2.635, 18.351], [3.879, 5.971, 14.72], [8.467, 1.51, 20.679], [4.919, 0.86, 20.15], [9.536, 9.343, 14.755], [7.542, 3.819, 19.953], [8.264, 8.775, 20.475], [2.554, 2.589, 16.563], [3.823, 4.14, 16.302], [1.059, 4.978, 18.528], [8.965, 9.122, 12.884], [6.606, 0.799, 12.463], [8.32, 6.57, 19.351], [-0.086, 2.04, 20.166], [7.245, 1.464, 15.16], [-0.118, 0.59, 21.757], [9.05, 7.739, 17.246], [7.755, 5.843, 14.7], [4.502, 4.42, 18.298], [1.604, 0.871, 19.981], [9.763, 5.504, 14.937], [0.81, 1.398, 13.573]]}, "run_times": ["melt and quench of 2 cells with the learned potential PET-MAD, 64 runs (183 atoms): 2,606 to 5,944 s each on 4 vCPUs (AMD EPYC, Intel Xeon).", "r²SCAN relaxation, 127 runs (183 atoms): 111 to 763 s each on 16 vCPUs (AMD EPYC, Intel Xeon).", "HSE06 single point, 4 runs (183 atoms): 611 to 882 s each on 16 vCPUs (AMD EPYC, Intel Xeon)."]}